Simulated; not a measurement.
{"formula": "CaAg2InCl8", "space_group": "P2/m", "property": "refractive index and optical absorption", "method": {"name": "r²SCAN+rVV10 by independent particles, moved to HSE06's gap, without excitons, local fields, phonons or spin–orbit coupling", "program": "dft", "known_error": "We have no test on magnets, and in our tests on 54 other crystals with direct gaps over 1.2 eV, it missed the refractive index measured below the gap by 3% on average."}, "notes": ["Spin–orbit coupling, which is left out, may change the gap and this spectrum.", "The onsets share the error of HSE06's gap. We have no test on such magnets, and in our tests on 44 magnetic insulators of 3d metals HSE06 missed the measured gap by 0.7 eV on average.", "The remaining notes are on the crystal's structure and ground state.", "r²SCAN+rVV10 can choose the wrong magnetic order, or give one to a crystal that really has none."], "caution": "Some of these results are doubtful; see the notes after them.", "structure": {"cell": {"a": 6.068, "b": 7.76, "c": 6.42, "beta": 94.41}, "sites": [["Ag", "2i", 0, 0.255, 0], ["Ca", "1g", 0.5, 0, 0.5], ["In", "1h", 0.5, 0.5, 0.5], ["Cl", "2m", 0.2323, 0, 0.1417], ["Cl", "2n", 0.2469, 0.5, 0.1545], ["Cl", "4o", 0.2678, 0.2689, 0.6458]], "relaxed_in": "r²SCAN+rVV10", "starting_structure": "a calculated one from the Alexandria database"}, "values": {"refractive_index_at_long_wavelengths": 2.76, "electronic_permittivity": 7.61, "refractive_index_at_589_nm": 2.05, "refractive_index_at_589_nm_by_polarisation": {"along b": 2.02, "at 30° from c": 1.87, "at 34° from a": 2.35}, "birefringence_at_long_wavelengths": 2.005, "birefringence_at_589_nm": 0.477, "abbe_number": null, "onset_of_direct_absorption_at_1_per_μm_eV": 0.73, "onset_above_band_gap_eV": 0.04, "onset_of_direct_absorption_at_10_per_μm_eV": 0.73, "direct_absorption_at_589_nm_per_μm": 9.1, "efficiency_of_an_ideal_solar_cell_0.5_μm_thick_by_direct_absorption_percent": 19.2}, "ground_state": {"method": "r²SCAN+rVV10", "program": "dft", "energy_above_hull_meV_per_atom": 37, "magnetic_order": "antiferromagnetic"}, "notes_on_the_results": {"notes": ["Every transition is moved up by 0.44 eV, which makes the least direct gap 0.73 eV, as in HSE06. The band gap in HSE06 is 0.69 eV, and without phonons nothing is absorbed between the two.", "The transition across r²SCAN+rVV10's least direct gap is weak: its Kane energy 2|p|²/m is 0.12 eV, as a mean over polarisations. No transition at that point up to 3.0 eV higher has a mean Kane energy of 1 eV. But absorption is strong just above that gap, so the transition across the least direct gap doesn't describe the edge.", "Some polarisation reaches 1 per μm at 0.73 eV, and each has done so by 1.36 eV. But they don't all reach it at once until 2.56 eV.", "Up to 8 eV, the mean ε₂, smoothed by 0.1 eV, has peaks of 2.0 at 2.5 eV and 1.0 at 4.5 eV.", "Light of 589 nm lies above the direct gap, so the index there is the real part of a complex one, which we haven't tested and which can change fast with the wavelength. The mean index doesn't rise from 656 nm to 486, where it is 2.17 and 1.84, so it has no Abbe number.", "Sunlight (AM1.5G) offers 60.9 mA/cm² above the band gap of 0.69 eV, of which a film 500 nm thick on a mirror, with no reflection at its front, absorbs 51.0. With only the radiative loss of a perfect absorber with that gap, a film's efficiency would be 19.2%. That is as uncertain as the absorption near the edge.", "The shift exceeds the gap that it corrects, so the strength of the absorption near the edge is uncertain. Where that absorption is strong, the index is uncertain too, even at long wavelengths. In a magnet one shift for all transitions is crude, and those within an ion's own shell, which colour many such crystals, are missing.", "The remaining notes are on the crystal's structure and ground state.", "The crystal's strongest bonds, judged by their lengths, formed layers before its relaxation, and now form a three-dimensional network.", "In r²SCAN+rVV10, a gap as narrow as this crystal's is often half the real one, or less."]}, "run_times": {"this_property": ["HSE06 single point with band energies, 3 runs (24 atoms, 12 k-points, spin-polarised): from 1.8 min (bands at 9 k-points) to 3.0 min (bands at 14 k-points) on 16 vCPUs (Intel Xeon), summing to 7.1 min.", "PBEsol+U single point (24 atoms, 5 k-points, spin-polarised): 20 s on 4 vCPUs (Intel Xeon).", "HSE06 single point (24 atoms, 12 k-points, spin-polarised): 38 s on 16 vCPUs (Intel Xeon).", "r²SCAN+rVV10 single point with independent-particle optics (24 atoms, 160 k-points, 237 bands, k·p interpolation between the k-points, spin-polarised): 3.1 min on 16 vCPUs (Intel Xeon).", "r²SCAN+rVV10 single point with independent-particle optics (24 atoms, 160 k-points, 1 k-point for the optics, 40 empty bands, spin-polarised): 2.1 min on 16 vCPUs (Intel Xeon).", "Together these used 3.5 vCPU-hours."]}}